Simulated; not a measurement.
{"formula": "Mg3Cd", "space_group": "P6_3/mmc", "property": "the elastic constants, and the bulk, shear and Young's moduli, in a hybrid", "method": {"name": "small strains in a hybrid, starting from the crystal as relaxed in HSEsol", "program": "dft", "run_in": "HSEsol", "as_run": ["The DFT code strained the relaxed crystal in HSEsol. Its stresses are corrected for a coarse k-mesh by runs of r²SCAN. r²SCAN has next to no gap there, so that correction is rough."], "in_general": "The crystal is strained slightly along each independent direction, in the hybrid that relaxed it and its own magnetic order. Each cell's atoms are relaxed on a coarse k-mesh, and r²SCAN's change of stress on a fine one corrects for that, except in a magnetic or correlated insulator, or where a strain nearly closes r²SCAN's gap. The moduli are Hill's means at 0 K. The DFT code relaxes the crystal and each strained cell's atoms, and gives the stresses. Our own scripts combine them and fit the constants.", "caveats": ["Those differ slightly, which adds to the error of any difference between the runs, and can by itself fail a check."]}, "caution": "Some of these results are doubtful; see the notes after them.", "values": {"bulk_modulus_in_GPa": 44, "shear_modulus_in_GPa": 26, "Young's_modulus_in_GPa": 65}, "structure": {"cell": {"a": 6.231, "c": 5.072}, "sites": [["Mg", "6h", 0.8316, 0.6632, 0.25], ["Cd", "2c", "1/3", "2/3", 0.25]], "relaxed_in": "HSEsol", "starting_structure": "a calculated one from the Materials Project"}, "notes_on_the_results": {"notes": ["The DFT code strained the relaxed crystal in HSEsol. Its stresses are corrected for a coarse k-mesh by runs of r²SCAN. r²SCAN has next to no gap there, so that correction is rough.", "Elastic constants in GPa (atoms relaxed under strains of about 2%, x along a and y in the plane of a and b): C₁₁ = 79.2, C₁₂ = 31.3, C₁₃ = 24.8, C₃₃ = 76.4, C₄₄ = 27.7.", "A polycrystal, by Hill's mean: bulk modulus 44.0 GPa, shear modulus 26.1 GPa, Young's modulus 65.3 GPa, Poisson's ratio 0.25.", "With 150 k-points on the coarse mesh in place of 80, the bulk and shear moduli are 43.7 and 23.2 GPa, and single strains' stiffnesses move by up to 17%.", "Held at the hybrid's lattice and not its own, and with its atoms relaxed, r²SCAN gives a bulk modulus of 46.0 GPa and a shear modulus of 25.5 GPa."], "on_the_method": {"caveats": ["With 150 k-points on the coarse mesh in place of 80, the bulk and shear moduli are 43.7 and 23.2 GPa, and single strains' stiffnesses move by up to 17%."]}}, "run_times": {"this_calculation": ["r²SCAN relaxation in a fixed cell for the elastic constants, 5 runs (8 atoms, 1,694 k-points): from 12 s (3 steps) to 99 s (4 steps) on 16 vCPUs, summing to 3.8 min.", "HSEsol relaxation in a fixed cell for the elastic constants, 4 runs (8 atoms, 80 k-points): from 63 s (4 steps) to 2.1 min (2 steps) on 16 vCPUs, summing to 5.5 min.", "r²SCAN single point for the elastic constants, 8 runs (8 atoms): from 6 s (80 k-points) to 11 s (150 k-points) on 4 vCPUs (AMD EPYC), summing to 65 s.", "r²SCAN single point for the elastic constants, 2 runs (8 atoms, 1,694 k-points): 18 s each on 4 vCPUs (AMD EPYC).", "r²SCAN single point for the elastic constants, 2 runs (8 atoms, 1,694 k-points): 11 to 28 s each on 16 vCPUs.", "HSEsol single point for the elastic constants, 4 runs (8 atoms, 150 k-points): 22 s to 2.9 min each on 16 vCPUs, summing to 5.7 min.", "Together these used 4.3 vCPU-hours."]}}